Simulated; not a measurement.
{"formula": "BaCrF5", "space_group": "P2_12_12_1", "property": "Bader charges", "method": {"name": "r²SCAN+U (U = 1 eV on Cr), with Bader's analysis of the density", "program": "our DFT code", "known_error": "In our tests on over 100 crystals, our DFT code's and VASP's mean charges of an element differed by 0.01 e in the median, and by about 0.3 e at most, in perchlorates, where our DFT code's match a calculation with all the electrons."}, "notes": ["A Bader charge is not an oxidation state: in a salt it's usually smaller, and in an alloy it also counts how the atoms share the space.", "Our own script averages the atoms' charges, and gives any maximum of the density on a bond between two like atoms of a non-metal or metalloid to those atoms.", "The remaining notes are on the crystal's structure and ground state.", "In our tests on five chlorides and bromides, the gap in r²SCAN with a U was up to 1.5 eV too narrow. We have tested no fluoride, whose gap may be several eV too narrow.", "r²SCAN+U can choose the wrong magnetic order, or give one to a crystal that really has none."], "values": {"mean_charges_e": {"Ba": 1.77, "Cr": 2.04, "F": -0.76}, "mean_basin_volumes_Å3": {"Ba": 23.1, "Cr": 7.4, "F": 13.4}}, "structure": {"cell": {"a": 4.911, "b": 5.71, "c": 13.941}, "sites": [["Ba", "4a", 0.2284, 0.1592, 0.1583], ["Cr", "4a", 0.1727, 0.1459, 0.4156], ["F", "4a", 0.0139, 0.8702, 0.0021], ["F", "4a", 0.0236, 0.8954, 0.4862], ["F", "4a", 0.1282, 0.6506, 0.1684], ["F", "4a", 0.174, 0.0743, 0.8297], ["F", "4a", 0.1937, 0.6019, 0.8393]], "relaxed_in": "r²SCAN+U (U = 1 eV on Cr)", "starting_structure": "a calculated one from the Materials Project"}, "ground_state": {"method": "r²SCAN+U", "program": "our DFT code", "energy_above_hull_meV_per_atom": 0, "magnetic_order": "antiferromagnetic"}, "run_times": {"this_property": ["Our DFT code, r²SCAN+U single point with Bader charges (28 atoms, 100 k-points, spin-polarised): 77 s on 16 vCPUs (AMD EPYC)."]}}